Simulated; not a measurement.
{"formula": "SrHfTaIr2", "space_group": "I-4m2", "property": "plasma frequency and Fermi velocity", "method": {"name": "r²SCAN", "program": "The DFT code and BoltzTraP2 26.3.1", "known_error": "In our tests on 28 metals, its plasma frequencies missed the measured ones by 13% in the median and were mostly too high, most of all in the magnets Fe and FeSn, at 1.7 and 2.6 times the measured."}, "notes": ["BoltzTraP2 interpolated the bands from 180 irreducible k-points. The sums over the Fermi surface are at 300 K, without spin–orbit coupling. The plasma frequency is Drude's, unscreened. All electrons are taken to have one mean free path λ, which isn't calculated. Correlations that make electrons heavier are left out."], "values": {"plasma_frequency_eV": 3.12, "rms_fermi_velocity_1e5_m_per_s": 3.73, "resistivity_times_mean_free_path_1e-16_ohm_m2": 19.9, "lowest_plasma_frequency_eV": 3.03, "highest_plasma_frequency_eV": 3.29, "resistivity_times_mean_free_path_along_best_axis_1e-16_ohm_m2": 16.1, "resistivity_times_mean_free_path_along_worst_axis_1e-16_ohm_m2": 22.5}, "structure": {"cell": {"a": 4.499, "c": 10.806}, "sites": [["Sr", "2a", 0, 0, 0], ["Hf", "2c", 0, 0.5, 0.25], ["Ta", "2d", 0, 0.5, 0.75], ["Ir", "4e", 0, 0, 0.3771]], "relaxed_in": "r²SCAN", "starting_structure": "a calculated one from the Alexandria database"}, "ground_state": {"method": "r²SCAN", "program": "dft", "energy_above_hull_meV_per_atom": 24, "magnetic_order": "none"}, "notes_on_the_results": {"notes": ["The plasma frequency is 3.03 eV in the ab plane and 3.29 along c, with a root mean square of 3.12. On their own k-mesh, these sums have 0.58 states per eV and atom at the Fermi level.", "The resistivity times λ is 22.5 × 10⁻¹⁶ Ω m² in the ab plane and 16.1 along c, with a harmonic mean of 19.9."]}, "run_times": {"this_property": ["r²SCAN single point with band energies, 3 runs (5 atoms, 400 k-points): from 17 s (bands at 89 k-points) to 40 s (bands at 320 k-points) on 4 vCPUs (AMD EPYC), summing to 86 s.", "BoltzTraP2, band interpolation and Boltzmann transport, 2 runs (5 atoms, 3 bands): 5 s (89 irreducible k-points) and 5 s (180 irreducible k-points) on 4 vCPUs (AMD EPYC).", "Together these used 6.4 vCPU-minutes."]}}